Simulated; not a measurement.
{"formula": "LiSrCuF6", "space_group": "P312", "property": "orbital make-up of the electronic states", "method": {"name": "r²SCAN, with Löwdin's projections of the states", "program": "our DFT code", "known_error": "In our tests on 61 crystals, our DFT code and VASP agreed within 0.05 eV on a centre and 1 point on a share nine times in ten, but another choice of orbitals often changes a share by 10 to 60% of itself, and typically moves a centre by 0.1 eV, or by 0.3 for an early metal's d and 0.7 for a metal's p."}, "notes": ["Our DFT code projects the states on free atoms' orbitals, made orthogonal by Löwdin's method, and our own script averages over energy, so counts and shares are approximate.", "A shell's centre is the mean energy of the middle 80% of its filled states, over all its element's atoms, and its marks are the means around their 10% and 90% points. Its count includes its share of the bonds, so a formally empty shell has one too.", "What a shell has below the lowest energy that is counted, as in the 2s bands of N, O and F, is left out, so its count can be short.", "Energies are from the valence-band top, and states are counted down to −12 eV. A shell may have gaps between its marks, so its centre is a mean and needn't be a level. Weight in a distant band can pull a mark far out, and the centre too.", "The shares of the highest filled and the lowest empty state are means over any states that are degenerate with them. Those within 0.3 eV can differ, since a flatter band nearby can outweigh that state.", "The rest of the states lies in shells that aren't named, such as most elements' outer s, or in no orbital, as between the atoms. Most metals' empty p shells aren't projected on, so their neighbours' counts and shares take in part of that weight.", "The empty d shell of Sr is projected on for the shares, and not for the counts.", "The d shell of Sr is wide enough to take in part of the neighbours' states, so its weight in the filled states can be too high.", "The remaining notes are on the crystal's structure and ground state.", "r²SCAN can choose the wrong magnetic order, or give one to a crystal that really has none."], "caution": "The crystal's structure or ground state is in some doubt; see the notes after the results.", "structure": {"cell": {"a": 5.111, "c": 5.21}, "sites": [["Li", "1a", 0, 0, 0], ["Sr", "1d", "1/3", "2/3", 0.5], ["Cu", "1e", "2/3", "1/3", 0], ["F", "6l", 0.3505, 0.0449, 0.7927]], "relaxed_in": "r²SCAN", "starting_structure": "a calculated one from the Alexandria database"}, "values": {"filled_shells": {"Cu 3d": {"electrons_per_atom": 8.7, "centre_eV": -3.09, "lower_mark_eV": -5.2, "upper_mark_eV": -0.6}, "F 2p": {"electrons_per_atom": 5.7, "centre_eV": -1.81, "lower_mark_eV": -3.8, "upper_mark_eV": -0.7}}, "shares_within_0.3_eV_of_the_valence_band_top_percent": {"F 2p": 70, "Cu 3d": 27, "Sr 4d": 1, "the rest": 2}, "shares_within_0.3_eV_of_the_conduction_band_bottom_percent": {"Cu 3d": 57, "F 2p": 39, "Sr 4d": 1, "the rest": 3}, "shares_of_the_highest_filled_state_percent": {"F 2p": 71, "Cu 3d": 27, "the rest": 2}, "shares_of_the_lowest_empty_state_percent": {"Cu 3d": 60, "F 2p": 35, "Sr 4d": 2, "the rest": 3}, "other_spins_edge_below_the_valence_band_top_eV": 0.44, "other_spins_edge_above_the_conduction_band_bottom_eV": 5.38, "top_and_bottom_have_opposite_spins": true}, "ground_state": {"method": "r²SCAN", "program": "our DFT code", "energy_above_hull_meV_per_atom": 0, "magnetic_order": "ferromagnetic", "kind_of_order_is_decided_in_this_method": false}, "notes_on_the_results": {"notes": ["The remaining notes are on the crystal's structure and ground state.", "The magnetic order is undecided, since the lowest states are too close to rank with confidence.", "The gap depends on the order: in r²SCAN and on the same k-points, another state, with opposed spins and no net moment, has a gap that is 0.08 eV wider.", "Without a U, the gap in r²SCAN of a compound with moments on an open d shell can be several times too narrow."]}, "run_times": {"this_property": ["Our DFT code, r²SCAN single point with density of states, 2 runs (9 atoms, 180 k-points, 1,859-point k-mesh for the density of states, spin-polarised): 55 to 66 s each on 16 vCPUs (Intel Xeon).", "Of these, the runs added for the analysis of the shells (methods run: r²SCAN) used 15 vCPU-minutes.", "Of these, the runs added for the analysis of the band edges (methods run: r²SCAN) used 18 vCPU-minutes.", "A calculation may also rest on runs that weren't added for it."]}}